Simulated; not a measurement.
{"formula": "Y2NiGa2", "space_group": "C2/m", "property": "Bader charges", "method": {"name": "r²SCAN, with Bader's analysis of the density", "program": "our DFT code", "known_error": "In our tests on over 100 crystals, our DFT code's and VASP's mean charges of an element differed by 0.01 e in the median, and by about 0.3 e at most, in perchlorates, where our DFT code's match a calculation with all the electrons."}, "notes": ["Sites are numbered by element in the order of the structure's list, and are given only where an element's atoms differ by 0.05 e or more.", "A Bader charge is not an oxidation state: in a salt it's usually smaller, and in an alloy it also counts how the atoms share the space.", "Our own script averages the atoms' charges, and gives any maximum of the density on a bond between two like atoms of a non-metal or metalloid to those atoms.", "Electrons between the atoms, as in an electride, count as an atom's unless the density has a maximum there."], "structure": {"cell": {"a": 10.551, "b": 4.209, "c": 10.359, "beta": 117.45}, "sites": [["Y", "4i", 0.0087, 0, 0.334], ["Y", "4i", 0.189, 0, 0.1158], ["Ni", "4i", 0.2765, 0, 0.6545], ["Ga", "4i", 0.3411, 0, 0.4403], ["Ga", "4i", 0.4833, 0, 0.1184]], "relaxed_in": "r²SCAN", "starting_structure": "a calculated one from the Alexandria database"}, "values": {"mean_charges_e": {"Y": 1.61, "Ni": -1.03, "Ga": -1.1}, "charges_of_unlike_sites_e": {"Ga1": -0.67, "Ga2": -1.53}, "mean_basin_volumes_Å3": {"Y": 16.7, "Ni": 19.5, "Ga": 24.6}}, "ground_state": {"method": "r²SCAN", "program": "our DFT code", "energy_above_hull_meV_per_atom": 20, "magnetic_order": "none"}, "run_times": {"this_property": ["Our DFT code, r²SCAN single point with Bader charges (10 atoms, 480 k-points): 15 s on 16 vCPUs (AMD EPYC)."]}}